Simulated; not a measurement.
{"formula": "TeS", "space_group": "P2_12_12_1", "property": "refractive index and optical absorption", "method": {"name": "r²SCAN+rVV10 by independent particles, moved to HSE06's gap, without excitons, local fields, phonons or spin–orbit coupling", "program": "dft", "known_error": "In our tests on 54 crystals with direct gaps over 1.2 eV, it missed the refractive index measured below the gap by 3% on average, while Abbe numbers were about a quarter too high, and absorption near the edge was often only half the measured."}, "notes": ["Local fields would lower the index and the absorption most for light polarised perpendicular to its chains. If p, d or f levels of Te form a band edge, spin–orbit coupling mixes them, which can brighten a weak or forbidden transition, though not one that parity forbids, and can shrink the spread between polarisations.", "The onsets share the error of HSE06's gap. In our tests on 150 semiconductors to which it gave 1 to 4 eV, HSE06 missed the measured gap by 0.3 eV on average, and was up to about 1 eV too narrow in ionic ones.", "Coordinates of k are in the reciprocal axes of the conventional cell.", "The remaining notes are on the crystal's structure and ground state.", "Without spin–orbit coupling, a narrow gap in r²SCAN+rVV10 of a compound of Sb, Te, Hg or Tl can be too wide as well as too narrow."], "caution": "Some of these results are doubtful; see the notes after them.", "values": {"refractive_index_at_long_wavelengths": 3.0, "electronic_permittivity": 8.99, "refractive_index_at_589_nm": 3.98, "refractive_index_at_589_nm_by_polarisation": {"along a": 4.7, "along b": 3.27, "along c": 3.84}, "birefringence_at_long_wavelengths": 0.498, "birefringence_at_589_nm": 1.431, "abbe_number": null, "onset_of_direct_absorption_at_1_per_μm_eV": 1.7, "onset_above_band_gap_eV": 0.22, "onset_of_direct_absorption_at_10_per_μm_eV": 2.03, "direct_absorption_at_589_nm_per_μm": 13, "efficiency_of_an_ideal_solar_cell_0.5_μm_thick_by_direct_absorption_percent": 24.2}, "structure": {"cell": {"a": 6.625, "b": 7.472, "c": 10.434}, "sites": [["Te", "4a", 0.2208, 0.0375, 0.3925], ["Te", "4a", 0.2554, 0.3637, 0.6928], ["S", "4a", 0.0764, 0.5583, 0.552], ["S", "4a", 0.1279, 0.0796, 0.6133]], "relaxed_in": "r²SCAN+rVV10", "starting_structure": "a calculated one from the Alexandria database"}, "ground_state": {"method": "r²SCAN+rVV10", "program": "dft", "energy_above_hull_meV_per_atom": 95, "magnetic_order": "none"}, "notes_on_the_results": {"notes": ["Every transition is moved up by 0.45 eV, which makes the least direct gap 1.68 eV, as in HSE06. The band gap in HSE06 is 1.48 eV, and without phonons nothing is absorbed between the two.", "The transition across r²SCAN+rVV10's least direct gap, at a point near k = (0, 0.41, 0), is weak: its Kane energy 2|p|²/m is 0.67 eV, as a mean over polarisations (0.01 along a, 1.9 along b and 0.08 along c). That is summed over the 2 transitions within about 0.03 eV of the lowest. The first transition at that point whose mean Kane energy is 1 eV or more lies 0.92 eV higher.", "Some polarisation reaches 1 per μm at 1.68 eV, and at 1.82 eV all of them do, a spread of 0.15 eV. By axis, it is first reached at 1.82 eV along a, 1.68 eV along b and 1.76 eV along c.", "Up to 9 eV, the mean ε₂, smoothed, has peaks of 11 at 2.6 eV, 11 at 3.1 eV, 5.2 at 6.1 eV and 6.5 at 7.6 eV.", "Light of 589 nm lies above the direct gap, so the index there is the real part of a complex one, which we haven't tested and which can change fast with the wavelength. The mean index doesn't rise from 656 nm to 486, where it is 3.79 and 3.55, so it has no Abbe number.", "Sunlight (AM1.5G) offers 29.8 mA/cm² above the band gap of 1.48 eV, of which a film 500 nm thick on a mirror, with no reflection at its front, absorbs 22.4 by direct transitions. With only the radiative loss of a perfect absorber with that gap, a film's efficiency would be 24.2%.", "Spin–orbit coupling, which is left out, narrows the least direct gap by 0.12 eV, and may move the onsets by as much.", "The remaining notes are on the crystal's structure and ground state.", "Another structure of this formula, one built by analogy with a form of TeSe, in space group P1, lies 56 meV per atom below the crystal."]}, "run_times": {"this_property": ["HSE06 single point with band energies (16 atoms, 36 k-points, bands at 7 k-points): 62 s on 32 vCPUs (AMD EPYC).", "r²SCAN+rVV10 single point with independent-particle optics, 2 runs (16 atoms, 36 k-points): 75 s (1 k-point for the optics, 27 empty bands) and 19 min (90 empty bands) on 4 vCPUs (AMD EPYC).", "Together these used 1.9 vCPU-hours."]}}